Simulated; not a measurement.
{"formula": "Cu2ZnSiTe2S2", "space_group": "C2", "property": "Seebeck coefficient against doping and temperature", "of": {"carriers": "electrons"}, "method": {"name": "Boltzmann equation at a constant relaxation time, on HSE06's bands with spin–orbit coupling, as our own script fitted them to its levels and r²SCAN's", "program": "The DFT code and BoltzTraP2 26.3.1", "known_error": "In our only tests with gaps over 1 eV in r²SCAN, on three oxides and TiCoSb, whose gaps reach 2.2 eV, it fell short of all 14 measured coefficients, typically by a third."}, "notes": ["BoltzTraP2 interpolated the bands from 525 k-points that symmetry leaves distinct, and misses further points near the edges by about 2 meV.", "Each mass is that of one parabolic band with as many electrons and the same conductivity or Seebeck coefficient.", "The values without an axis are for grains of all orientations side by side. In so low a symmetry the axes are the conductivity's principal ones, which are found anew at each doping and temperature.", "While one sign of carrier conducts, the coefficient depends on how the relaxation time changes with energy, and not on its length. The second set of values has scattering in proportion to the density of states, which in doped crystals missed measurements by more, nearly always falling short, and sometimes had the wrong sign.", "Doping only moves the Fermi level in the static crystal's bands, which is crude at 10²¹ per cm³. Phonon drag and polarons are left out, and whether the crystal can be so doped or so heated isn't calculated.", "The remaining notes are on the crystal's structure and ground state.", "r²SCAN puts Cu's and Ag's filled d levels too high, so such a compound's gap is typically 0.6 to 1.1 eV too narrow, and can close."], "caution": "Some of these results are doubtful; see the notes after them.", "structure": {"cell": {"a": 12.405, "b": 5.602, "c": 5.575, "beta": 115.35}, "sites": [["Cu", "4c", 0.2496, 0, 0.3062], ["Zn", "2a", 0, 0.4745, 0], ["Si", "2b", 0, 0.0402, 0.5], ["Te", "4c", 0.1335, 0.7689, 0.871], ["S", "4c", 0.1192, 0.245, 0.383]], "relaxed_in": "r²SCAN", "starting_structure": "a calculated one from the Open Quantum Materials Database"}, "values": {"net_doping_per_cm3": [1e+18, 1e+19, 1e+20, 1e+21], "seebeck_coefficient_microvolt_per_K": {"300 K": [-323, -173, -78, -31], "600 K": [-479, -292, -142, -62], "900 K": [-564, -369, -197, -91]}, "seebeck_coefficient_with_scattering_by_density_of_states_microvolt_per_K": {"300 K": [-226, -59, -33, 17], "600 K": [-346, -162, -58, 17], "900 K": [-430, -239, -92, 7]}, "seebeck_coefficient_by_axis_microvolt_per_K": {"best conducting": {"300 K": [-322, -173, -78, -34], "600 K": [-480, -293, -143, -69], "900 K": [-567, -373, -201, -99]}, "second": {"300 K": [-326, -176, -79, -33], "600 K": [-483, -296, -144, -69], "900 K": [-569, -374, -202, -100]}, "third": {"300 K": [-321, -170, -75, -22], "600 K": [-474, -287, -136, -43], "900 K": [-554, -359, -185, -62]}}, "conductivity_over_relaxation_time_1e18_per_ohm_m_s": {"300 K": [0.13, 1.2, 9.3, 58], "600 K": [0.1, 1.0, 8.7, 55], "900 K": [0.088, 0.87, 7.9, 52]}, "conductivity_over_relaxation_time_by_axis_1e18_per_ohm_m_s": {"best conducting": {"300 K": [0.14, 1.3, 10, 66], "600 K": [0.11, 1.1, 9.5, 64], "900 K": [0.097, 0.95, 8.7, 61]}, "second": {"300 K": [0.13, 1.2, 9.6, 63], "600 K": [0.11, 1.0, 9.1, 61], "900 K": [0.092, 0.9, 8.3, 58]}, "third": {"300 K": [0.12, 1.1, 8.2, 44], "600 K": [0.094, 0.9, 7.5, 41], "900 K": [0.076, 0.75, 6.6, 37]}}, "undoped_seebeck_coefficient_microvolt_per_K": {"900 K": -517}, "undoped_seebeck_coefficient_with_scattering_by_density_of_states_microvolt_per_K": {"900 K": -855}, "undoped_seebeck_coefficient_by_axis_microvolt_per_K": {"best conducting": {"900 K": -501}, "second": {"900 K": -547}, "third": {"900 K": -502}}, "undoped_conductivity_over_relaxation_time_1e18_per_ohm_m_s": {"900 K": 0.00019}, "undoped_conductivity_over_relaxation_time_by_axis_1e18_per_ohm_m_s": {"best conducting": {"900 K": 0.00021}, "second": {"900 K": 0.00019}, "third": {"900 K": 0.00017}}, "undoped_carriers_of_each_sign_per_cm3": {"900 K": 1600000000000000.0}, "fermi_level_above_the_conduction_band_bottom_eV": {"300 K": [-0.02, 0.06, 0.19, 0.49], "600 K": [-0.13, 0.0, 0.16, 0.47], "900 K": [-0.27, -0.09, 0.12, 0.44]}, "conductivity_mass_in_electron_masses": {"300 K": [0.22, 0.24, 0.3, 0.49], "600 K": [0.27, 0.28, 0.32, 0.51], "900 K": [0.32, 0.32, 0.36, 0.54]}, "seebeck_mass_in_electron_masses": {"300 K": [0.26, 0.35, 0.58, 1.0], "600 K": [0.45, 0.48, 0.61, 1.1], "900 K": [0.57, 0.59, 0.67, 1.1]}, "highest_power_factor_over_relaxation_time_1e10_W_per_m_K2_s": {"300 K": 5.8, "600 K": 22, "900 K": 43}, "doping_at_that_power_factor_per_cm3": {"300 K": 7e+19, "600 K": 1e+21, "900 K": 1e+21}, "seebeck_coefficient_at_that_power_factor_microvolt_per_K": {"300 K": -95, "600 K": -62, "900 K": -91}, "with_a_coefficient_of_at_least_100_microvolt_per_K": {"highest_power_factor_over_relaxation_time_1e10_W_per_m_K2_s": {"300 K": 5.7, "600 K": 18, "900 K": 41}, "doping_at_that_power_factor_per_cm3": {"300 K": 6e+19, "600 K": 2e+20, "900 K": 7e+20}, "seebeck_coefficient_at_that_power_factor_microvolt_per_K": {"300 K": -101, "600 K": -110, "900 K": -100}}, "gap_of_these_bands_eV": 1.66}, "ground_state": {"method": "r²SCAN", "program": "dft", "energy_above_hull_meV_per_atom": 54, "magnetic_order": "none"}, "notes_on_the_results": {"notes": ["The bands are r²SCAN's, corrected by a fit to HSE06's own levels at 45 k-points. Near the edges the fit misses a point that is left out of it by about 6 meV, on average.", "The bands have a gap of 1.66 eV, against a gap of 1.03 eV in r²SCAN with spin–orbit coupling.", "Within 0.3 eV of their bottom, the conduction bands have minima at Γ (one valley) and at the zone-boundary point k = (0.5, 0.5, −0.5) (2 valleys, 0.09 eV higher). Here k is in the reciprocal axes of the conventional cell. Valleys with a barrier of under 15 meV between them count as one.", "The undoped values hang on the gap, and the coefficient above all on the assumption that electrons and holes have the same relaxation time. At 900 K they hold only for a perfect crystal, since a real one's defects can outnumber so few carriers. At 900 K the coefficient can be tens of μV/K off, since the sums count no state over 18 kT from the Fermi level. At 300 and 600 K the gap is too wide for the sums to give them.", "The highest power factor is sought among the dopings of 10¹⁷ to 10²¹ per cm³ that give the coefficient the carriers' own sign, and leave the Fermi level within 0.5 eV of the gap. At 600 and 900 K it is still rising at one of those limits. At 300, 600 and 900 K its coefficient is under 100 μV/K in size, so the carriers' own conduction of heat would leave a poor thermoelectric."]}, "run_times": {"this_property": ["r²SCAN+SOC single point with band energies, 7 runs (8 atoms, 48 k-points): from 11 s (bands at 9 k-points) to 39 s (bands at 111 k-points) on 16 vCPUs (AMD EPYC), summing to 3.1 min.", "r²SCAN+SOC single point with band energies (8 atoms, 48 k-points, bands at 5 k-points): 26 s on 4 vCPUs (AMD EPYC).", "Gaussian-process model of a hybrid's correction to the bands, 3 runs: 2 to 3 s each on 4 vCPUs (AMD EPYC), summing to 8 s.", "HSE06+SOC single point with band energies, 2 runs (8 atoms, 24 k-points, light settings): 94 s (bands at 16 k-points) and 2.1 min (bands at 20 k-points) on 16 vCPUs (AMD EPYC).", "BoltzTraP2, band interpolation and Boltzmann transport (8 atoms, 12 bands, 525 irreducible k-points): 37 s on 4 vCPUs (AMD EPYC).", "BoltzTraP2, band interpolation and search for valleys (8 atoms, 12 bands, 525 irreducible k-points): 27 s on 4 vCPUs (AMD EPYC).", "Together these used 1.9 vCPU-hours."]}}